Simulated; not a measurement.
{"formula": "InAl3As4", "space_group": "P-43m", "property": "a dopant's or impurity's charge states, levels and formation energy", "of": {"defect": "Ti on Al's site"}, "series": ["Guests on Al's site in InAl3As4 (P-43m)", "Ti on Al's site in different crystals"], "results": {"r²SCAN": {"method": {"name": "r²SCAN supercell at one k-point, searched from several starting structures in PBEsol, corrected for its size, and set against HSE06's band edges, with the energies of the states that are stable or nearly so from a larger supercell of 96 atoms", "program": "VASP 6.6.1 for the supercells and the alignment of the band edges, and our DFT code for the host's permittivities, gap in HSE06 and competing phases, with our own scripts for the search, the relaxations and the size correction", "known_error": "As it's run here, against 45 measured levels of 3d metals on a site (19 in Si or Ge), this method was 0.21 eV off on average, or 17% of the gap (101% at worst), and mostly too high, where guessing mid-gap is 24% off. Any that it didn't find in the gap (8) count as at its edge. That missed our pass mark, since it often mistook the change from one guest to another. As it's run here, 30 levels of 3d metals were 0.19 eV from measured ones on average, or 22% of their mean depth, and mostly too high. Any that it didn't find in the gap (1) count as at its edge. The tests of the method as it's run here weren't blind: the calculation, and our rules for which values count, were refined after results on those cases had been seen, though nothing was fitted to them. With earlier builds and no larger supercell, a blind test passed our mark on 28 levels of Ti to Cu, nearly all in tetrahedral semiconductors, whose depths were 0.18 eV from measured ones on average (21% of the mean depth), though both in gaps of over 3.5 eV were 0.8 eV too high. Formation energies were checked only for 8 interstitial 3d metals in Si, and were 0.43 eV (16%) from measured ones on average, and mostly too low.", "formation_energies": "They are VASP's, all lowered by 0.04 eV, which is our DFT code's difference from it on single points at a charge of 0, each with its own elements. That is because VASP's PAW files here are lighter."}, "values": {"host_band_gap_in_HSE06_eV": 2.15, "stable_charges": [1, 0, -1], "transition_levels": [{"charges": "+1/0", "above_valence_band_eV": 0.86, "below_conduction_band_eV": 1.29}, {"charges": "0/-1", "above_valence_band_eV": 1.69, "below_conduction_band_eV": 0.46}], "formation_energy_with_fermi_level_at_valence_band_top_eV": {"+1": 0.67, "0": 1.53, "-1": 3.22, "-2": 6.02}, "formation_energy_with_fermi_level_in_mid_gap_eV": 1.53, "growth_for_these_energies": {"favours_the_defect": "most", "chemical_potentials_from_elements_at_0_K_eV": {"Ti": -1.36, "Al": -0.47}, "in_equilibrium_with": ["the phases into which the crystal would decompose, in its place", "solid AlAs from the Materials Project", "solid TiAs from the Materials Project"]}, "unpaired_electrons": {"+1": 0, "0": 1, "-1": 2}, "capture_of_a_carrier": {"charge_before": 1, "captures": "electron", "zero_phonon_line_eV": 1.29, "relaxation_energy_eV": 0.14, "mean_phonon_energy_meV": 33, "huang_rhys_factor": 4.3, "classical_barrier_to_nonradiative_capture_eV": 2.33, "emission_peak_if_radiative_eV": 1.15, "emission_width_at_300_K_eV": 0.21}}, "bader_charges": {"method": "Bader's partition of r²SCAN's density in our DFT code, on VASP's structures and spins, in units of e. They are usually much smaller than formal charges.", "by_the_cell's_charge": {"+1": {"guest": 1.58, "atom_that_it_replaces": 2.09, "nearest_neighbours": [{"element": "As", "count": 4, "mean_charge": -1.54, "in_the_perfect_crystal": -1.78}]}, "0": {"guest": 1.47, "atom_that_it_replaces": 2.09, "nearest_neighbours": [{"element": "As", "count": 4, "mean_charge": -1.63, "in_the_perfect_crystal": -1.78}]}, "−1": {"guest": 1.27, "atom_that_it_replaces": 2.09, "nearest_neighbours": [{"element": "As", "count": 4, "mean_charge": -1.68, "in_the_perfect_crystal": -1.78}]}}}, "second_code": {"method": "Our DFT code repeated the stable states in r²SCAN as single points on VASP's structures and spins, with its own PAW files and its own energies of the elements. It then searched each for a lower electronic state, with the spin free and the atoms held. The structures, the band edges, any change in a larger supercell and any hydrogen-like estimate are taken from the first calculation, so those aren't checked.", "levels_above_valence_band": {"(+1/0)": {"VASP_eV": 0.86, "dft_eV": 0.83, "difference_as_percent_of_the_gap": -1.3}, "(0/−1)": {"VASP_eV": 1.69, "dft_eV": 1.69, "difference_as_percent_of_the_gap": -0.2}}, "formation_energy_from_the_elements_in_mid_gap": {"VASP_eV": 0.69, "dft_eV": 0.65, "difference_as_percent": -5.8}, "search_by_charge": {"+1": "It found no state more than 0.05 eV lower.", "0": "It found no state more than 0.05 eV lower.", "−1": "It found no state more than 0.05 eV lower."}}, "g0w0": {"method": "Our DFT code ran G₀W₀ from r²SCAN, without spin–orbit coupling, on the host's own cell, with a k-mesh of 3×3×3, and on the defect's closed shells, with the supercell's 48 sites and one k-point. A closed shell's quasiparticle gives the level with the atoms held, and our own code corrects that for the cell's size, taking its charge as a point. VASP's energy of the relaxation that follows is added where an electron leaves, and subtracted where one arrives. A level that takes several electrons at once is the mean of its steps. These levels weren't converged in the cell's size or checked against measurements, and a d or f level can depend strongly on the functional from which G₀W₀ starts.", "host's_gap_eV": 2.34, "levels": {"(+1/0)": {"r²SCAN's_level_as_percent_of_HSE06's_gap": 40, "G₀W₀'s_level_above_its_valence_band_eV": 1.08, "as_percent_of_its_gap": 46, "steps": [{"from_charge": 1, "to_charge": 0, "G₀W₀'s_level_with_the_atoms_held_eV": 1.18, "r²SCAN's_relaxation_energy_eV": 0.14, "change_in_a_larger_supercell_eV": 0.04}]}}}}, "HSE06": {"method": {"name": "HSE06 supercell at one k-point, with the atoms relaxed from where r²SCAN left them after a search in PBEsol, and corrected for its size, with r²SCAN's changes of energy in a larger supercell of 96 atoms", "program": "Our DFT code, after the semilocal runs in VASP 6.6.1, with our own scripts for the search, the relaxations and the size correction", "known_error": "As it's run here, against 45 measured levels of 3d metals on a site (19 in Si or Ge), this method was 0.18 eV off on average, or 16% of the gap (101% at worst), where guessing mid-gap is 24% off. Any that it didn't find in the gap (7) count as at its edge. That missed our pass mark, since it often mistook the change from one guest to another. As it's run here, 30 levels of 3d metals were 0.18 eV from measured ones on average, or 21% of their mean depth. Any that it didn't find in the gap (5) count as at its edge. The tests of the method as it's run here weren't blind: the calculation, and our rules for which values count, were refined after results on those cases had been seen, though nothing was fitted to them."}, "values": {"host_band_gap_eV": 2.15, "stable_charges": [1, 0, -1], "transition_levels": [{"charges": "+1/0", "above_valence_band_eV": 0.5, "below_conduction_band_eV": 1.65}, {"charges": "0/-1", "above_valence_band_eV": 1.59, "below_conduction_band_eV": 0.56}], "capture_of_a_carrier": {"charge_before": -1, "captures": "hole", "zero_phonon_line_eV": 1.59, "relaxation_energy_eV": 0.13, "mean_phonon_energy_meV": 31, "huang_rhys_factor": 4.1, "classical_barrier_to_nonradiative_capture_eV": 4.26, "emission_peak_if_radiative_eV": 1.47, "emission_width_at_300_K_eV": 0.2}}}, "DD-RSH-CAM": {"method": {"name": "DD-RSH-CAM supercell at one k-point, with the atoms relaxed from where r²SCAN left them after a search in PBEsol, and corrected for its size, with r²SCAN's changes of energy in a larger supercell of 96 atoms", "program": "Our DFT code, after the semilocal runs in VASP 6.6.1, with our own scripts for the search, the relaxations and the size correction", "known_error": "As it's run here, against 42 measured levels of 3d metals on a site (19 in Si or Ge), this method was 0.23 eV off on average, or 19% of the gap (89% at worst), where guessing mid-gap is 24% off. Any that it didn't find in the gap (7) count as at its edge. That missed our pass mark, since it often mistook the change from one guest to another. It gave no value for 3 more. As it's run here, 27 levels of 3d metals were 0.44 eV from measured ones on average, or 51% of their mean depth. We count that as a miss. Any that it didn't find in the gap (7) count as at its edge. It gave no value for 3 more, which may be the harder ones. The tests of the method as it's run here weren't blind: the calculation, and our rules for which values count, were refined after results on those cases had been seen, though nothing was fitted to them."}, "values": {"host_band_gap_eV": 2.26, "stable_charges": [1, 0, -1], "transition_levels": [{"charges": "+1/0", "above_valence_band_eV": 0.31, "below_conduction_band_eV": 1.94}, {"charges": "0/-1", "above_valence_band_eV": 1.55, "below_conduction_band_eV": 0.71}], "capture_of_a_carrier": {"charge_before": -1, "captures": "hole", "zero_phonon_line_eV": 1.55, "relaxation_energy_eV": 0.15, "mean_phonon_energy_meV": 30, "huang_rhys_factor": 5.1, "classical_barrier_to_nonradiative_capture_eV": 3.22, "emission_peak_if_radiative_eV": 1.4, "emission_width_at_300_K_eV": 0.22}}}}, "agreement": "The functionals r²SCAN, HSE06 and DD-RSH-CAM agree that this defect can turn positive (a donor level) or negative (an acceptor level), and that it is stable at a charge of +1, 0 and −1. A level counts here however deep it is, and needn't dope the crystal. Of the levels that can be compared, (+1/0) differs most: r²SCAN, HSE06 and DD-RSH-CAM put it 40%, 23% and 14% of the way up their gaps, and differ by 26% of the gap. These results aren't independent: the hybrids start from r²SCAN's structures and spins, or from each other's, and try no other charge, and r²SCAN takes HSE06's band edges.", "formation_energy_from_the_elements_in_mid_gap": {"about": "The guest comes from its element at 0 K, and any atom that it replaces returns to its own, so no compound limits their chemical potentials. The Fermi level is in the middle of HSE06's gap, and each method has its own lowest charge there. The elements have r²SCAN's structures and magnetic orders in each method, but for weak moments and moves worth under 0.05 eV, and any change that r²SCAN found in a larger supercell is added in each. Unless it's noted otherwise, the r²SCAN and rev-vdW-DF2 values are VASP's, shifted by our DFT code's difference from it on single points in r²SCAN. The HSE06 value comes from the same code and supercells as its levels, with no dispersion forces. The rev-vdW-DF2 value comes from single points in VASP on r²SCAN's structures and spins, at each charge within 0.5 eV of the lowest in r²SCAN. HSE06's and rev-vdW-DF2's formation energies haven't been checked against measurements. HSE06's value rests on elemental Ti, and a hybrid is poorly suited to a metal with partly filled d bands.", "r²SCAN": {"program": "VASP, shifted towards our DFT code", "charge": 0, "energy_eV": 0.65}, "HSE06": {"program": "our DFT code", "charge": 0, "energy_eV": 0.45, "by_charge_with_fermi_level_at_valence_band_top_eV": {"+1": -0.06, "0": 0.45, "−1": 2.04}}, "rev-vdW-DF2": {"program": "VASP, shifted towards our DFT code", "charge": 0, "energy_eV": 1.0}, "agreement": {"on_the_sign": "they agree", "spread_eV": 0.55, "spread_as_percent_of_the_mean_size": 79}}, "explaining_quantities": {"about": "These are for the first supercell, and the charges that came out stable, except those whose energy is only an estimate. Each functional relaxes from the last one's structure, and stops once it's predicted to gain under 8 meV more (16 in r²SCAN, after its first step), so distances may be a few hundredths of an Å off its own minimum, or still the last one's. One k-point can split bonds that should be equal, by as much as 6% for a soft centre in a narrow gap, and so a splitting of that size doesn't show a real distortion. A guest's move off its site may be false too. Orbitals are Kohn–Sham ones at the supercell's one k-point, which misses the band edges, and count from that functional's own valence-band top with no correction for the cell's charge, so they aren't transition levels. The nearest atoms needn't all be bonded.", "host_band_edges_on_r²SCAN's_structure_with_the_mean_potentials_aligned": {"r²SCAN": {"valence_band_top_eV": 0.0, "conduction_band_bottom_eV": 1.87}, "HSE06": {"valence_band_top_eV": -0.21, "conduction_band_bottom_eV": 1.94}}, "host_static_permittivity_in_r²SCAN_principal_values": [11.2, 11.2, 11.2], "r²SCAN": {"moments_and_shares": "within VASP's atomic spheres", "nearest_atoms_of_the_replaced_atom_Å": {"As": [2.47, 2.47, 2.47, 2.47]}, "by_charge": {"+1": {"nearest_atoms_Å": {"As": [2.49, 2.49, 2.49, 2.49]}, "guest_off_its_site_Å": 0.01, "largest_move_of_a_host_atom_Å": 0.06, "the_cell's_moment_μB": 0, "highest_filled_orbital": {"eV": -0.53, "percent_on_the_guest": 3}, "lowest_empty_orbital": {"eV": 0.96, "percent_on_the_guest": 89}}, "0": {"nearest_atoms_Å": {"As": [2.54, 2.54, 2.54, 2.54]}, "guest_off_its_site_Å": 0.01, "largest_move_of_a_host_atom_Å": 0.1, "the_cell's_moment_μB": 1, "moment_on_the_guest_μB": 0.92, "highest_filled_orbital": {"eV": 0.66, "percent_on_the_guest": 89}, "lowest_empty_orbital": {"eV": 1.37, "percent_on_the_guest": 83}}, "-1": {"nearest_atoms_Å": {"As": [2.57, 2.57, 2.57, 2.57]}, "guest_off_its_site_Å": 0.0, "largest_move_of_a_host_atom_Å": 0.11, "the_cell's_moment_μB": 2, "moment_on_the_guest_μB": 1.51, "highest_filled_orbital": {"eV": 1.46, "percent_on_the_guest": 84}, "lowest_empty_orbital": {"eV": 2.23, "percent_on_the_guest": 34}}}}, "HSE06": {"moments_and_shares": "Hirshfeld's and Voronoi's, in our DFT code", "nearest_atoms_of_the_replaced_atom_Å": {"As": [2.47, 2.47, 2.47, 2.47]}, "by_charge": {"+1": {"nearest_atoms_Å": {"As": [2.48, 2.48, 2.48, 2.48]}, "guest_off_its_site_Å": 0.01, "largest_move_of_a_host_atom_Å": 0.05, "the_cell's_moment_μB": 0, "highest_filled_orbital": {"eV": -0.57, "percent_on_the_guest": 1}, "lowest_empty_orbital": {"eV": 1.59, "percent_on_the_guest": 70}}, "0": {"nearest_atoms_Å": {"As": [2.54, 2.54, 2.54, 2.54]}, "guest_off_its_site_Å": 0.01, "largest_move_of_a_host_atom_Å": 0.1, "the_cell's_moment_μB": 1, "moment_on_the_guest_μB": 0.96, "highest_filled_orbital": {"eV": -0.22, "percent_on_the_guest": 58}, "lowest_empty_orbital": {"eV": 2.06, "percent_on_the_guest": 61}}, "-1": {"nearest_atoms_Å": {"As": [2.58, 2.58, 2.58, 2.58]}, "guest_off_its_site_Å": 0.01, "largest_move_of_a_host_atom_Å": 0.12, "the_cell's_moment_μB": 2, "moment_on_the_guest_μB": 1.67, "highest_filled_orbital": {"eV": 0.97, "percent_on_the_guest": 70}, "lowest_empty_orbital": {"eV": 2.56, "percent_on_the_guest": 6}}}}, "DD-RSH-CAM": {"moments_and_shares": "Hirshfeld's and Voronoi's, in our DFT code", "nearest_atoms_of_the_replaced_atom_Å": {"As": [2.47, 2.47, 2.47, 2.47]}, "by_charge": {"+1": {"nearest_atoms_Å": {"As": [2.47, 2.47, 2.47, 2.48]}, "guest_off_its_site_Å": 0.01, "largest_move_of_a_host_atom_Å": 0.05, "the_cell's_moment_μB": 0, "highest_filled_orbital": {"eV": -0.57, "percent_on_the_guest": 1}, "lowest_empty_orbital": {"eV": 1.9, "percent_on_the_guest": 66}}, "0": {"no_atom_moved_in_this_functional": true, "nearest_atoms_Å": {"As": [2.54, 2.54, 2.54, 2.54]}, "guest_off_its_site_Å": 0.01, "largest_move_of_a_host_atom_Å": 0.1, "the_cell's_moment_μB": 1, "moment_on_the_guest_μB": 0.98, "highest_filled_orbital": {"eV": -0.49, "percent_on_the_guest": 4}, "lowest_empty_orbital": {"eV": 2.34, "percent_on_the_guest": 51}}, "-1": {"nearest_atoms_Å": {"As": [2.6, 2.6, 2.6, 2.6]}, "guest_off_its_site_Å": 0.01, "largest_move_of_a_host_atom_Å": 0.14, "the_cell's_moment_μB": 2, "moment_on_the_guest_μB": 1.72, "highest_filled_orbital": {"eV": 0.47, "percent_on_the_guest": 65}, "lowest_empty_orbital": {"eV": 2.67, "percent_on_the_guest": 4}}}}}, "structure": {"host": {"relaxed_in": "r²SCAN", "relaxed_by": "our DFT code", "cell": {"a": 5.781}, "sites": [["In", "1a", 0, 0, 0], ["Al", "3c", 0, 0.5, 0.5], ["As", "4e", 0.2605, 0.2605, 0.2605]], "starting_structure": "an ordered model of a disordered alloy, made by putting other elements into a structure from the Materials Project or the Crystallography Open Database and relaxing it with the learned potential PET-OMat"}, "defect_in_r²SCAN": {"supercell_vectors_Å": [[-5.781, -5.781, 5.781], [-5.781, 5.781, 5.781], [-5.781, 0.0, -11.561]], "the_16_nearest_atoms_from_the_guest_by_charge_Å": {"+1": [["As", -1.53, -1.39, 1.38], ["As", 1.53, -1.39, -1.38], ["As", 1.55, 1.38, 1.37], ["As", -1.55, 1.38, -1.38], ["In", 0.0, 2.88, 2.88], ["In", 0.02, 2.88, -2.9], ["In", 0.05, -2.9, 2.88], ["In", -0.03, -2.9, -2.89], ["Al", -2.92, 0.01, 2.91], ["Al", -2.92, -2.91, -0.02], ["Al", -2.92, 2.91, 0.02], ["Al", -2.93, -0.03, -2.91], ["Al", 2.94, -0.03, 2.9], ["Al", 2.93, -2.91, 0.01], ["Al", 2.92, 0.01, -2.92], ["Al", 2.93, 2.91, -0.03]], "0": [["As", 1.61, 1.39, 1.38], ["As", -1.59, -1.41, 1.39], ["As", 1.59, -1.41, -1.4], ["As", -1.6, 1.4, -1.39], ["In", 0.02, 2.86, 2.85], ["In", 0.02, -2.88, 2.85], ["In", -0.01, 2.86, -2.87], ["In", -0.01, -2.87, -2.87], ["Al", -2.93, -0.01, 2.9], ["Al", 2.94, -0.01, 2.9], ["Al", -2.93, -0.01, -2.91], ["Al", 2.93, -0.01, -2.91], ["Al", -2.93, 2.91, 0.0], ["Al", -2.94, -2.92, 0.0], ["Al", 2.94, 2.92, -0.02], ["Al", 2.94, -2.92, -0.02]], "-1": [["As", 1.6, 1.42, 1.41], ["As", -1.59, 1.42, -1.42], ["As", 1.59, -1.43, -1.42], ["As", -1.59, -1.43, 1.42], ["In", 0.04, 2.88, 2.86], ["In", -0.03, 2.88, -2.88], ["In", -0.02, -2.89, 2.87], ["In", 0.03, -2.88, -2.88], ["Al", -2.92, -0.03, 2.9], ["Al", -2.92, 0.02, -2.91], ["Al", -2.92, 2.91, -0.02], ["Al", 2.93, -0.03, -2.9], ["Al", 2.93, 0.02, 2.9], ["Al", 2.93, 2.91, 0.01], ["Al", -2.93, -2.92, 0.03], ["Al", 2.93, -2.91, -0.03]]}}}, "notes": {"on all the methods": ["Charges from +1 to −3 were calculated, in a supercell of 48 atoms whose images lie 10.0 Å apart. There, at one mean-value k-point, away from Γ, VASP relaxed 36 defect structures with PBEsol, and then, with r²SCAN, the best at each charge that the defect held. A relaxation stops, often at its first step in the second functional, once it is predicted to gain under 4 meV more in the first or 8 meV in the second (16 after its first step), and that gain is counted. One that runs out of steps may have up to 50 meV left. The size correction (after Kumagai and Oba) uses a static permittivity of 11.2. Of the structures in PBEsol, 12 began from random distortions, at charges of +1, 0 and −1. Where PBEsol left other forms near the best there, the lowest few were relaxed in r²SCAN too. Last, two in PBEsol began from the best structure of a nearby charge. That stage found no clearly lower state that is counted.", "Only the nearest neighbours are listed, so longer bonds may be left out.", "Every value leaves out spin–orbit coupling, which in r²SCAN narrows the host's gap by 0.10 eV (5%).", "The host was relaxed with its symmetry kept. On a coarser k-mesh that both codes took, VASP's gap with the supercell's PAW files differs from our DFT code's in HSE06 by +0.001 eV (+0.0%), and in DD-RSH-CAM by +0.015 eV (+0.7%).", "DD-RSH-CAM's share of exact exchange comes from the electronic permittivity in r²SCAN, and wasn't made self-consistent. Fitted to the screening in the random-phase approximation on r²SCAN's bands, its inverse range is 1.19 Å⁻¹.", "The search can still miss a lower structure. In 91 settled defects of a random sample, twelve further random starting structures at each charge that they held lowered the least energy at some Fermi level by over 0.1 eV in 11, in r²SCAN's first supercell. The median of those falls was 0.4 eV (17% of the gap), and the largest 1.9 eV. Counting unstable charges too, 27 of 424 states fell by over 0.1 eV. This record's values include no such further random structures.", "To scale any error here, 0.1 eV is 4.6% of this crystal's gap in HSE06. The tests and other runs of ours that the methods' notes cite mostly used earlier builds of the programs."], "on r²SCAN": ["Aligned by the mean electrostatic potential, HSE06's valence-band top lies 0.21 eV below r²SCAN's, and its conduction-band bottom 0.07 eV above r²SCAN's, whose gap is 1.87 eV with the supercell's settings. Unless it is said below, a deep level stays put while those edges move, so its depth changes by that edge's shift.", "With r²SCAN, VASP also relaxed the states that are stable or nearly so in a larger supercell, of 96 atoms whose images lie 14.2 Å apart, and corrected them likewise. That changed their energies by −0.05 eV at +1, −0.01 eV at 0 and −0.01 eV at −1. The results include those changes, while the structures and the relaxation that follows a capture are the first cell's. Any other charge takes the change of the nearest one that was repeated. Counting from the valence-band top, the first cell alone gave (+1/0) at 0.82 eV; (0/−1) at 1.69 eV.", "At a charge of +1, it has 4 As at 2.49 Å, where Al had 4 As at 2.47 Å. At a charge of 0, with one unpaired electron and 88% of the atoms' spin on one Ti, it has 4 As at 2.54 Å, where Al had 4 As at 2.47 Å. At a charge of −1, with two unpaired electrons and 89% of the atoms' spin on one Ti, it has 4 As at 2.57 Å, where Al had 4 As at 2.47 Å.", "These energies put the crystal 11 meV per atom above its competing phases of other formulas, which is within the functional's error, so it is taken as level with them, which narrows the chemical potentials' range or fixes them.", "At a charge of +1 the defect can capture an electron from the conduction-band bottom, which frees 1.29 eV. The atoms then move, by 1.6 amu^½ Å in mass-weighted distance, and give 0.14 eV to phonons, so the emission peaks at 1.15 eV. Of that relaxation, 0.04 eV is the correction for the cell's size, mostly for the ions' polarisation beyond it. The motion and its forces are only those within the cell. By the forces that set off that motion, the phonons' mean energy is 33 meV, and so the Huang–Rhys factor is 4.3. That makes the band 0.16 eV wide at half its height in the cold, and 0.21 eV at 300 K. The two states' parabolas cross 2.3 eV up, which is the classical barrier to capture without light. Any error in HSE06's gap passes into these energies. Stiff modes rule the phonons' mean energy, so the Huang–Rhys factor is a lower bound. This isn't the light of a transition within Ti's own d or f shells, which wasn't calculated. In our tests of an earlier version of this method in GaN, emission peaks were 0.15 to 0.9 eV too low, or 4 to 26% of its gap.", "Where Ti has a partly filled d or f shell, its levels are less sure, since r²SCAN misplaces such a shell.", "With the Fermi level at the valence-band top, the formation energy is 8.82 eV at a charge of −3. By these runs that charge is never stable, and in a larger cell the defect may not keep it.", "At a charge of −2, where it isn't stable, the last carriers may be the band's own, which only so small a cell holds near the defect.", "The chemical potentials rest on energies at 0 K in r²SCAN, by our DFT code, of the elements, the host and any competing phases, each relaxed within its symmetry and searched for lower magnetic states in small cells. Those phases were picked from lists of known and predicted crystals by earlier calculations and learned potentials' estimates, so one may have been missed. Unmeasured cells that seem to be only the host with a little of the guest weren't counted.", "The formation energy depends only on the difference between the two chemical potentials, and other pairs may give the same."], "on HSE06": ["Our DFT code then relaxed the perfect cell and five of the defect's structures in HSE06, on the same lattice. The perfect cell's atoms moved by up to 0.01 Å, which gained 0.00 eV, and the defect's structures were given the same moves beforehand. The valence-band top and the gap of 2.15 eV are HSE06's by our DFT code for the crystal's own cell, whose atoms were relaxed likewise, but on a k-mesh and with its symmetry kept. That hardly changed the gap.", "At each structure's end our DFT code searched for a lower electronic state, with the net spin free. The atoms were held in that search, so it can miss a state that is lower only once they have moved. For the states that count it found none more than 0.03 eV lower.", "With r²SCAN, VASP also relaxed the states that are stable or nearly so in a larger supercell, of 96 atoms whose images lie 14.2 Å apart, and corrected them likewise. That changed their energies by −0.05 eV at +1, −0.01 eV at 0 and −0.01 eV at −1. HSE06 wasn't run in that cell, and its energies at those charges are given the same changes. Any other charge takes the change of the nearest one that was repeated.", "As the Fermi level rises through the gap, the defect's charge goes from +1 to 0, then −1. (+1/0) lies 0.50 eV above the valence-band top and 1.65 eV below the conduction-band bottom. (0/−1) lies 1.59 eV above the valence-band top and 0.56 eV below the conduction-band bottom.", "Counting from the valence-band top, the study from r²SCAN's energies, in the same gap, has (+1/0) at 0.86 eV; (0/−1) at 1.69 eV.", "At a charge of +1, it has 4 As at 2.48 Å, where Al had 4 As at 2.47 Å. At a charge of 0, with one unpaired electron and 93% of the atoms' spin on one Ti, it has 4 As at 2.54 Å, where Al had 4 As at 2.47 Å. At a charge of −1, with two unpaired electrons and 83% of the atoms' spin on one Ti, it has 4 As at 2.58 Å, where Al had 4 As at 2.47 Å.", "In HSE06 some of the charge is in a band at a charge of −2, so that state is left out.", "The defect's own relaxation in HSE06 gained 0.01 eV at +1, 0.01 eV at 0, 0.01 eV at −1 and 0.01 eV at −3.", "At a charge of −1 the defect can capture a hole from the valence-band top, which frees 1.59 eV. The atoms then move, by 1.5 amu^½ Å in mass-weighted distance, and give 0.13 eV to phonons, so the emission peaks at 1.47 eV. Of that relaxation, 0.04 eV is the correction for the cell's size, mostly for the ions' polarisation beyond it. The motion and its forces are only those within the cell. By the forces that set off that motion, the phonons' mean energy is 31 meV, and so the Huang–Rhys factor is 4.1. That makes the band 0.15 eV wide at half its height in the cold, and 0.20 eV at 300 K. The two states' parabolas cross 4.3 eV up, which is the classical barrier to capture without light. Any error in HSE06's gap passes into these energies. Stiff modes rule the phonons' mean energy, so the Huang–Rhys factor is a lower bound. This isn't the light of a transition within Ti's own d or f shells, which wasn't calculated. This hybrid's light, as it's calculated here, wasn't checked against measurement.", "Where Ti has a partly filled d or f shell, its levels are less sure, since its starting structures and spins come from semilocal functionals, and a hybrid too can misplace such a shell."], "on DD-RSH-CAM": ["Our DFT code then relaxed the perfect cell and five of the defect's structures in DD-RSH-CAM, on the same lattice. The perfect cell's atoms hardly moved. The valence-band top and the gap of 2.26 eV are DD-RSH-CAM's by our DFT code for the crystal's own cell, whose atoms were relaxed likewise, but on a k-mesh and with its symmetry kept. That hardly changed the gap. DD-RSH-CAM's share of exact exchange falls from 100% at short range to 11% at long range, which is the inverse of the crystal's electronic permittivity, and is half way between at 0.4 Å.", "At each structure's end our DFT code searched for a lower electronic state, with the net spin free. The atoms were held in that search, so it can miss a state that is lower only once they have moved. For the states that count it found none more than 0.03 eV lower.", "With r²SCAN, VASP also relaxed the states that are stable or nearly so in a larger supercell, of 96 atoms whose images lie 14.2 Å apart, and corrected them likewise. That changed their energies by −0.05 eV at +1, −0.01 eV at 0 and −0.01 eV at −1. DD-RSH-CAM wasn't run in that cell, and its energies at those charges are given the same changes. Any other charge takes the change of the nearest one that was repeated.", "As the Fermi level rises through the gap, the defect's charge goes from +1 to 0, then −1. (+1/0) lies 0.31 eV above the valence-band top and 1.94 eV below the conduction-band bottom. (0/−1) lies 1.55 eV above the valence-band top and 0.71 eV below the conduction-band bottom.", "Counting from the valence-band top, the study from r²SCAN's energies, in HSE06's gap of 2.2 eV, has (+1/0) at 0.86 eV; (0/−1) at 1.69 eV. That puts (+1/0) 1.29 eV and (0/−1) 0.46 eV below HSE06's conduction-band bottom.", "At a charge of +1, it has 4 As at 2.47 Å, where Al had 4 As at 2.47 Å. At a charge of 0, with one unpaired electron and 95% of the atoms' spin on one Ti, it has 4 As at 2.54 Å, where Al had 4 As at 2.47 Å. At a charge of −1, with two unpaired electrons and 86% of the atoms' spin on one Ti, it has 4 As at 2.60 Å, where Al had 4 As at 2.47 Å.", "In DD-RSH-CAM some of the charge is in a band at a charge of −2, so that state is left out.", "The defect's own relaxation in DD-RSH-CAM gained 0.00 eV at +1, 0.00 eV at 0, 0.02 eV at −1 and 0.02 eV at −3.", "At a charge of −1 the defect can capture a hole from the valence-band top, which frees 1.55 eV. The atoms then move, by 1.9 amu^½ Å in mass-weighted distance, and give 0.15 eV to phonons, so the emission peaks at 1.40 eV. Of that relaxation, 0.04 eV is the correction for the cell's size, mostly for the ions' polarisation beyond it. The motion and its forces are only those within the cell. By the forces that set off that motion, the phonons' mean energy is 30 meV, and so the Huang–Rhys factor is 5.1. That makes the band 0.16 eV wide at half its height in the cold, and 0.22 eV at 300 K. The two states' parabolas cross 3.2 eV up, which is the classical barrier to capture without light. Any error in DD-RSH-CAM's gap passes into these energies. Stiff modes rule the phonons' mean energy, so the Huang–Rhys factor is a lower bound. This isn't the light of a transition within Ti's own d or f shells, which wasn't calculated. This hybrid's light, as it's calculated here, wasn't checked against measurement.", "Where Ti has a partly filled d or f shell, its levels are less sure, since its starting structures and spins come from semilocal functionals, and a hybrid too can misplace such a shell."]}, "run_times": ["HSE06 single point, with a search for lower states, in our DFT code, 2 runs (48 atoms): 122 to 721 s each on 8 vCPUs (AMD EPYC, Intel Xeon).", "HSE06 relaxation, with a search for lower states, in our DFT code, 6 runs (48 atoms): 112 to 496 s each on 8 vCPUs (AMD EPYC, Intel Xeon).", "HSE06 band edges of the host in our DFT code (8 atoms): 9 s on 16 vCPUs (AMD EPYC).", "HSE06 relaxation of the host's own cell in our DFT code (8 atoms): 13 s on 8 vCPUs (AMD EPYC).", "HSE06 band edges of the host in our DFT code (8 atoms): 14 s on 8 vCPUs (AMD EPYC).", "DD-RSH-CAM single point, with a search for lower states, in our DFT code, 2 runs (48 atoms): 136 to 1,008 s each on 8 vCPUs (AMD EPYC, Intel Xeon).", "DD-RSH-CAM relaxation, with a search for lower states, in our DFT code, 6 runs (48 atoms): 70 to 729 s each on 8 vCPUs (AMD EPYC, Intel Xeon).", "DD-RSH-CAM band edges of the host in our DFT code (8 atoms): 12 s on 16 vCPUs (AMD EPYC).", "DD-RSH-CAM relaxation of the host's own cell in our DFT code (8 atoms): 19 s on 8 vCPUs (AMD EPYC).", "DD-RSH-CAM band edges of the host in our DFT code (8 atoms): 50 s on 8 vCPUs (Intel Xeon).", "HSE06 single point of a reference in our DFT code, 2 runs (1 to 2 atoms): 9 to 21 s each on 8 vCPUs (AMD EPYC).", "r²SCAN single point, with a search for lower states, in our DFT code, 4 runs (48 atoms): 37 to 176 s each on 8 vCPUs (AMD EPYC, Intel Xeon).", "r²SCAN single point of a reference in our DFT code, 2 runs (1 to 2 atoms): 2 to 8 s each on 8 vCPUs (AMD EPYC).", "G₀W₀ of the host in our DFT code (8 atoms): 47 s on 16 vCPUs (Intel Xeon).", "G₀W₀ of a doped supercell in our DFT code (48 atoms): 53 s on 16 vCPUs (AMD EPYC)."]}